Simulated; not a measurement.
{"series": "The Ba–Pt system: Hall coefficients", "what_changes": "the structure, and the share of Pt where the formulas differ", "about": "These values are gathered from the members' own records, and the series may have further members that aren't given here. A pair of members is compared in the methods that have both. The methods disagree on it if two put it in opposite orders, each by more than any stated margin, and it's otherwise too close to tell if one is within that margin. Signs are counted likewise. A percentage is null where the mean size is within the margin. Agreement between methods doesn't show that they're right.", "quantities": [{"quantity": "the mean weak-field Hall coefficient at 295 K, for equal mean free paths, in 1e-10 m³/C", "methods_and_checks": ["Plane-wave PAW DFT, on perfect crystals at zero pressure, some of which may really be disordered, or stable only at another pressure or temperature. The main method is r²SCAN. Every method takes the main one's 0 K lattice. The transport is semiclassical, and the scattering isn't calculated: all states are assumed to have equal paths. The mean is a third of the Hall tensor's trace, and is negative for electrons. Our Hall coefficients missed their lab check, which was fixed beforehand for equal paths. In 15 nonmagnetic compounds at room temperature, two of them silicides and none an aluminide, the main method's differed from the measured ones by a median 59%, with one sign wrong, and 5 of 14 elements' signs were wrong too. For equal times the compounds' differed by 57%, with no sign wrong. With the phonons' own scattering they differed by 39%, with no sign wrong, in the 14 that gave a value. Most of the measurements are of films or were read off figures, and three doubtful ones were left out. Other studies of three of our worst misses, which we looked for only afterwards, differ from those used by up to tenfold and lie nearer to ours, so these figures may overstate our errors up to twofold."], "members": [{"member": "BaPt (P6_3/mmc)", "note": "For a field along at least one axis, the Hall coefficient's sign depends on the scattering. In r²SCAN its bands' parts of the mean Hall coefficient for equal paths nearly cancel, so unequal scattering could change even its sign.", "r²SCAN": 0.173, "PBEsol": -3.26, "LAK": 1.41, "HSE06": -5.38, "r²SCAN with spin–orbit coupling": -0.3}, {"member": "BaPt2 (Fd-3m)", "note": "The mean Hall coefficient's sign depends on the scattering: r²SCAN's for equal paths is the opposite of that for equal times, and so may be wrong.", "r²SCAN": -4.3, "PBEsol": -4.06, "LAK": -4.28, "HSE06": -3.7, "r²SCAN with spin–orbit coupling": -4.49}, {"member": "BaPt5 (P6/mmm)", "note": "In HSE06 the program warned of a possible lower state, with a gap or unpaired spins, though true metals can get that warning too. None was searched for. The mean Hall coefficient's sign depends on the scattering: r²SCAN's for equal paths is the opposite of that for equal times, and so may be wrong. At 0 K, finer settings move r²SCAN's Hall tensor for equal paths by over 5% of its largest component. In r²SCAN its bands' parts of the mean Hall coefficient for equal paths nearly cancel, so unequal scattering could change even its sign. In PBEsol the Hall tensor's terms change sharply with energy, which our row of energies may not resolve, so at 295 K it may be 10% off or more.", "r²SCAN": -0.174, "PBEsol": -0.496, "LAK": 0.219, "HSE06": 0.346, "r²SCAN with spin–orbit coupling": 0.086}], "agreement": {"margin": 0.05, "all methods": {"on_each_member's_sign": {"agree": 1, "disagree": 2}, "on_each_pair's_order": {"agree": 1, "disagree": 2}}, "PBEsol against r²SCAN": {"on_each_member's_sign": {"agree": 2, "disagree": 1}, "on_each_pair's_order": {"agree": 2, "disagree": 1}, "mean_difference": -1.17, "mean_absolute_difference_as_percent_of_the_mean_size": 86.0, "mean_absolute_difference_in_changes_between_members_as_percent_of_their_mean_size": 82.1}, "LAK against r²SCAN": {"on_each_member's_sign": {"agree": 2, "disagree": 1}, "on_each_pair's_order": {"agree": 3, "disagree": 0}, "mean_difference": 0.55, "mean_absolute_difference_as_percent_of_the_mean_size": 35.5, "mean_absolute_difference_in_changes_between_members_as_percent_of_their_mean_size": 27.2}, "HSE06 against r²SCAN": {"on_each_member's_sign": {"agree": 1, "disagree": 2}, "on_each_pair's_order": {"agree": 1, "disagree": 2}, "mean_difference": -1.48, "mean_absolute_difference_as_percent_of_the_mean_size": 143.6, "mean_absolute_difference_in_changes_between_members_as_percent_of_their_mean_size": 137.6}, "r²SCAN with spin–orbit coupling against r²SCAN": {"on_each_member's_sign": {"agree": 1, "disagree": 2}, "on_each_pair's_order": {"agree": 2, "disagree": 1}, "mean_difference": -0.134, "mean_absolute_difference_as_percent_of_the_mean_size": 19.9, "mean_absolute_difference_in_changes_between_members_as_percent_of_their_mean_size": 16.4}}}, {"quantity": "the mean weak-field Hall coefficient at 295 K, for equal relaxation times, in 1e-10 m³/C", "methods_and_checks": ["Plane-wave PAW DFT, on perfect crystals at zero pressure, some of which may really be disordered, or stable only at another pressure or temperature. The main method is r²SCAN. Every method takes the main one's 0 K lattice. The transport is semiclassical, and the scattering isn't calculated: all states are assumed to have equal times. The mean is a third of the Hall tensor's trace, and is negative for electrons. Our Hall coefficients missed their lab check, which was fixed beforehand for equal paths. In 15 nonmagnetic compounds at room temperature, two of them silicides and none an aluminide, the main method's differed from the measured ones by a median 59%, with one sign wrong, and 5 of 14 elements' signs were wrong too. For equal times the compounds' differed by 57%, with no sign wrong. With the phonons' own scattering they differed by 39%, with no sign wrong, in the 14 that gave a value. Most of the measurements are of films or were read off figures, and three doubtful ones were left out. Other studies of three of our worst misses, which we looked for only afterwards, differ from those used by up to tenfold and lie nearer to ours, so these figures may overstate our errors up to twofold."], "members": [{"member": "BaPt (P6_3/mmc)", "note": "For a field along at least one axis, the Hall coefficient's sign depends on the scattering. In r²SCAN its bands' parts of the mean Hall coefficient for equal paths nearly cancel, so unequal scattering could change even its sign.", "r²SCAN": 18.2, "PBEsol": 20.6, "LAK": 16.2, "HSE06": 20.0, "r²SCAN with spin–orbit coupling": 17.7}, {"member": "BaPt2 (Fd-3m)", "note": "The mean Hall coefficient's sign depends on the scattering: r²SCAN's for equal paths is the opposite of that for equal times, and so may be wrong.", "r²SCAN": 2.17, "PBEsol": 1.27, "LAK": 3.55, "HSE06": 7.98, "r²SCAN with spin–orbit coupling": 2.53}, {"member": "BaPt5 (P6/mmm)", "note": "In HSE06 the program warned of a possible lower state, with a gap or unpaired spins, though true metals can get that warning too. None was searched for. The mean Hall coefficient's sign depends on the scattering: r²SCAN's for equal paths is the opposite of that for equal times, and so may be wrong. At 0 K, finer settings move r²SCAN's Hall tensor for equal paths by over 5% of its largest component. In r²SCAN its bands' parts of the mean Hall coefficient for equal paths nearly cancel, so unequal scattering could change even its sign. In PBEsol the Hall tensor's terms change sharply with energy, which our row of energies may not resolve, so at 295 K it may be 10% off or more.", "r²SCAN": 1.81, "PBEsol": 1.52, "LAK": 2.14, "HSE06": 1.79, "r²SCAN with spin–orbit coupling": 0.849}], "agreement": {"margin": 0.05, "all methods": {"on_each_member's_sign": {"agree": 3, "disagree": 0}, "on_each_pair's_order": {"agree": 2, "disagree": 1}}, "PBEsol against r²SCAN": {"on_each_member's_sign": {"agree": 3, "disagree": 0}, "on_each_pair's_order": {"agree": 2, "disagree": 1}, "mean_difference": 0.403, "mean_absolute_difference_as_percent_of_the_mean_size": 16.2, "mean_absolute_difference_in_changes_between_members_as_percent_of_their_mean_size": 20.1}, "LAK against r²SCAN": {"on_each_member's_sign": {"agree": 3, "disagree": 0}, "on_each_pair's_order": {"agree": 3, "disagree": 0}, "mean_difference": -0.0967, "mean_absolute_difference_as_percent_of_the_mean_size": 16.7, "mean_absolute_difference_in_changes_between_members_as_percent_of_their_mean_size": 20.6}, "HSE06 against r²SCAN": {"on_each_member's_sign": {"agree": 3, "disagree": 0}, "on_each_pair's_order": {"agree": 3, "disagree": 0}, "mean_difference": 2.53, "mean_absolute_difference_as_percent_of_the_mean_size": 34.4, "mean_absolute_difference_in_changes_between_members_as_percent_of_their_mean_size": 35.6}, "r²SCAN with spin–orbit coupling against r²SCAN": {"on_each_member's_sign": {"agree": 3, "disagree": 0}, "on_each_pair's_order": {"agree": 3, "disagree": 0}, "mean_difference": -0.367, "mean_absolute_difference_as_percent_of_the_mean_size": 8.2, "mean_absolute_difference_in_changes_between_members_as_percent_of_their_mean_size": 8.1}}}, {"quantity": "the transverse magnetoresistance at 295 K, in 10 T and for a path of 10 nm, in %", "methods_and_checks": ["Plane-wave PAW DFT, on perfect crystals at zero pressure, some of which may really be disordered, or stable only at another pressure or temperature. The main method is r²SCAN. Every method takes the main one's 0 K lattice. The transport is semiclassical, and the scattering isn't calculated: all states are assumed to have equal paths. It's a mean over three axes at right angles, and has no lab check."], "members": [{"member": "BaPt (P6_3/mmc)", "r²SCAN": 3.8, "PBEsol": 4.6, "LAK": 3.3, "HSE06": 4.5, "r²SCAN with spin–orbit coupling": 2.6}, {"member": "BaPt2 (Fd-3m)", "r²SCAN": 1.5, "PBEsol": 1.2, "LAK": 1.9, "HSE06": 2.6, "r²SCAN with spin–orbit coupling": 1.1}, {"member": "BaPt5 (P6/mmm)", "note": "In HSE06 the program warned of a possible lower state, with a gap or unpaired spins, though true metals can get that warning too. None was searched for.", "r²SCAN": 3.3, "PBEsol": 3.2, "LAK": 3.2, "HSE06": 3.1, "r²SCAN with spin–orbit coupling": 2.3}], "agreement": {"margin": 0.01, "all methods": {"on_each_member's_sign": {"agree": 3, "disagree": 0}, "on_each_pair's_order": {"agree": 3, "disagree": 0}}, "PBEsol against r²SCAN": {"on_each_member's_sign": {"agree": 3, "disagree": 0}, "on_each_pair's_order": {"agree": 3, "disagree": 0}, "mean_difference": 0.133, "mean_absolute_difference_as_percent_of_the_mean_size": 14.0, "mean_absolute_difference_in_changes_between_members_as_percent_of_their_mean_size": 47.8}, "LAK against r²SCAN": {"on_each_member's_sign": {"agree": 3, "disagree": 0}, "on_each_pair's_order": {"agree": 3, "disagree": 0}, "mean_difference": -0.0667, "mean_absolute_difference_as_percent_of_the_mean_size": 11.6, "mean_absolute_difference_in_changes_between_members_as_percent_of_their_mean_size": 39.1}, "HSE06 against r²SCAN": {"on_each_member's_sign": {"agree": 3, "disagree": 0}, "on_each_pair's_order": {"agree": 3, "disagree": 0}, "mean_difference": 0.533, "mean_absolute_difference_as_percent_of_the_mean_size": 23.3, "mean_absolute_difference_in_changes_between_members_as_percent_of_their_mean_size": 56.5}, "r²SCAN with spin–orbit coupling against r²SCAN": {"on_each_member's_sign": {"agree": 3, "disagree": 0}, "on_each_pair's_order": {"agree": 3, "disagree": 0}, "mean_difference": -0.867, "mean_absolute_difference_as_percent_of_the_mean_size": 30.2, "mean_absolute_difference_in_changes_between_members_as_percent_of_their_mean_size": 34.8}}}]}